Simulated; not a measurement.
{"formula": "Ca3Zn2Sn4", "space_group": "C2/m", "property": "surface energy and work function", "of": {"face": "(0 0 1)", "termination": "ZnSn, with Ca at 0.72 Å beneath it as cut"}, "method": {"name": "r²SCAN on a slab", "program": "dft", "known_error": "In our r²SCAN tests, work functions were 0.2 eV too low on average and up to 0.7 (37 faces of 16 crystals), and five elements' mean surface energies within 21% of measurement; compounds' are untested."}, "notes": ["The surface stress is rough: in our test on one face of a metal, it went from 0.8 to 1.9 N/m with the mesh and the thickness.", "The cut breaks 14.8 Ca–Sn (3.47 Å), 7.4 Ca–Zn (3.16 Å), 7.4 Zn–Sn (2.85 Å), 7.4 Zn–Zn (3.03 Å), 3.7 Ca–Ca (3.94 Å) and 3.7 Sn–Sn (3.03 Å) bonds per nm², for the two new faces together.", "The slab is bare and stoichiometric. A learned potential (PET-OMat) chose its cut and starting positions, from which r²SCAN relaxed it. A reconstruction may have been missed, and no other thickness was tried.", "The values leave out spin–orbit coupling."], "caution": "Some of these results are doubtful; see the notes after them.", "values": {"surface_energy_J_per_m2": 0.76, "work_function_eV": 4.35, "tensile_surface_stress_averaged_over_directions_N_per_m": 1.2, "outer_atoms_move_out_from_slab_middle_A": {"Sn": 0.25, "Zn": -0.64}}, "structure": {"cell": {"a": 12.044, "b": 4.501, "c": 8.779, "beta": 103.82}, "sites": [["Ca", "2a", 0, 0, 0], ["Ca", "4i", 0.3809, 0, 0.3026], ["Zn", "4i", 0.2925, 0, 0.6142], ["Sn", "4i", 0.0789, 0, 0.3886], ["Sn", "4i", 0.2979, 0, 0.9261]], "relaxed_in": "r²SCAN", "starting_structure": "a calculated one from the Alexandria database", "slab": {"atoms": 18, "thickness_A": 17.1, "surface_cell": {"a": 4.5, "b": 6.43, "gamma": 110.5}}}, "ground_state": {"method": "r²SCAN", "program": "dft", "energy_above_hull_meV_per_atom": 36, "magnetic_order": "none"}, "notes_on_the_results": {"notes": ["Relaxing moves Zn atoms by up to 1.0 Å, so the values are of a face that has rearranged, and may no longer end as it was cut.", "Another cut of this face gives 0.66 J/m², as the mean of its two sides."]}, "run_times": {"this_property": ["The learned potential PET-OMat, first guess at the structure, which DFT may not use (9 atoms): 8 s on 4 vCPUs (AMD EPYC).", "The learned potential PET-OMat, screening and relaxations of candidate slabs, 3 runs (at most 112 atoms): from 31 s (1 face) to 5.2 min (16 faces) on 16 vCPUs (Intel Xeon), summing to 6.3 min.", "r²SCAN relaxation in a fixed cell, 4 runs (cell with vacuum): from 50 s (18 atoms, 64 k-points, 5 steps) to 3.4 min (36 atoms, 16 k-points, 8 steps) on 16 vCPUs (Intel Xeon), summing to 6.7 min.", "r²SCAN single point, 7 runs: from 27 s (9 atoms, 1,152 k-points) to 2.2 min (36 atoms, 36 k-points, cell with vacuum) on 16 vCPUs, summing to 6.1 min.", "Together these used 5.1 vCPU-hours.", "These runs were for 4 cuts of its faces together."]}}